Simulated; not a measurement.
{"formula": "RhCuAl2", "space_group": "P4/mmm", "property": "orbital make-up of the electronic states", "method": {"name": "r²SCAN, with Löwdin's projections of the states", "program": "our DFT code", "known_error": "In our tests on 61 crystals, our DFT code and VASP agreed within 0.05 eV on a centre and 1 point on a share nine times in ten, but another choice of orbitals often changes a share by 10 to 60% of itself, and typically moves a centre by 0.1 eV, or by 0.3 for an early metal's d and 0.7 for a metal's p."}, "notes": ["Our DFT code projects the states on free atoms' orbitals, made orthogonal by Löwdin's method, and our own script averages over energy, so counts and shares are approximate.", "A shell's centre is the mean energy of the middle 80% of its filled states, over all its element's atoms, and its marks are the means around their 10% and 90% points. Its count includes its share of the bonds, so a formally empty shell has one too.", "Energies are from the Fermi level, and states are counted down to −12 eV, or −17 for Al 3p. A shell may have gaps between its marks, so its centre is a mean and needn't be a level. Weight in a distant band can pull a mark far out, and the centre too.", "Densities of states are of both spins, and are converged to about 5%, except beside narrow peaks and in dips. Those at the Fermi level are averaged over about 0.1 eV, so beside a steep edge they take in its tail.", "The rest of the states lies in shells that aren't named, such as most elements' outer s, or in no orbital, as between the atoms. Most metals' empty p shells aren't projected on, so their neighbours' counts and shares take in part of that weight."], "values": {"filled_shells": {"Rh 4d": {"electrons_per_atom": 8.6, "centre_eV": -3.32, "lower_mark_eV": -5.6, "upper_mark_eV": -1.3}, "Cu 3d": {"electrons_per_atom": 9.7, "centre_eV": -3.99, "lower_mark_eV": -5.2, "upper_mark_eV": -2.9}, "Al 3p": {"electrons_per_atom": 2.3, "centre_eV": -4.52, "lower_mark_eV": -8.4, "upper_mark_eV": -0.9}}, "states_at_the_fermi_level_per_eV_per_atom": 0.33, "mean_states_per_eV_per_atom_in_ranges_from_the_fermi_level": {"−1.5 to 0 eV": 0.37, "−0.3 to 0 eV": 0.4, "0 to 0.3 eV": 0.29, "0 to 1.5 eV": 0.25}, "shares_at_the_fermi_level_percent": {"Rh 4d": 39, "Al 3p": 37, "Cu 3d": 7, "the rest": 17}, "states_at_the_fermi_level_per_eV_per_atom_of_its_element": {"Rh 4d": 0.52, "Cu 3d": 0.089, "Al 3p": 0.25}}, "structure": {"cell": {"a": 4.191, "c": 2.987}, "sites": [["Rh", "1a", 0, 0, 0], ["Cu", "1c", 0.5, 0.5, 0], ["Al", "2e", 0, 0.5, 0.5]], "relaxed_in": "r²SCAN", "starting_structure": "a calculated one from the Alexandria database"}, "ground_state": {"method": "r²SCAN", "program": "our DFT code", "energy_above_hull_meV_per_atom": 63, "magnetic_order": "none"}, "notes_on_the_results": {"notes": ["Within 1.5 eV of the Fermi level the density of states, per eV and atom and averaged over about 0.1 eV, is highest (0.45) at −0.35 eV. Within 1.5 eV of the Fermi level it is lowest (0.20) at +1.45 eV.", "The remaining notes are on the crystal's structure and ground state.", "The crystal lies 63 meV per atom above another structure of this formula, one built by analogy with a form of IrCuAl₂, in space group Cmme."]}, "run_times": {"this_property": ["Our DFT code, r²SCAN single point with density of states (4 atoms, 972 k-points, 5,632-point k-mesh for the density of states): 16 s on 4 vCPUs (Intel Xeon)."]}}